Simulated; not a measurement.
{"formula": "HfNb3Cr8", "space_group": "P3m1", "property": "magnetic moments under pressure", "method": {"name": "r²SCAN, from cells of slightly less and more volume with the shape and atoms relaxed, at 0 K", "program": "dft", "known_error": "In our tests of r²SCAN on three strongly magnetic metals, the net moment's fall with pressure was within 12% of the measured one in two of them, but three times too small in YFe₂, and in 29 crystals whose d ln m/d ln V was 1 or more, another meta-GGA found no magnetic order in half, and typically differed by a factor of two in the rest."}, "notes": ["The values leave out spin–orbit coupling.", "The remaining notes are on the crystal's structure and ground state.", "r²SCAN puts the magnetic metals Cr, Fe and Co too low in energy beside many of their compounds, so one that has been made can seem unstable, most of all where that element is among its competing phases."], "caution": "The crystal's structure or ground state is in some doubt; see the notes after the results.", "values": {"log_moment_slope_with_log_volume": 11.6, "hydrostatic_bulk_modulus_GPa": 220}, "structure": {"cell": {"a": 4.904, "c": 8.083}, "sites": [["Hf", "1a", 0, 0, 0], ["Nb", "1a", 0, 0, 0.3802], ["Nb", "1b", "1/3", "2/3", 0.4986], ["Nb", "1b", "1/3", "2/3", 0.8768], ["Cr", "1c", "2/3", "1/3", 0.4396], ["Cr", "1c", "2/3", "1/3", 0.9378], ["Cr", "3d", 0.4974, 0.5026, 0.1911], ["Cr", "3d", 0.836, 0.164, 0.6867]], "relaxed_in": "r²SCAN", "starting_structure": "a calculated one from the Alexandria database"}, "ground_state": {"method": "r²SCAN", "program": "dft", "energy_above_hull_meV_per_atom": 144, "magnetic_order": "ferrimagnetic"}, "notes_on_the_results": {"notes": ["With 2% less and more volume (steps of 0.02 in ln V), and the shape and atoms relaxed, in the same magnetic order, the pressure changes by +4.62 and −4.19 GPa, which is a bulk modulus of 220 GPa. Each 1% of volume changes a by 0.30% and c by 0.40%.", "The integral of the spin density's size, which is 0.22 μB per atom, changes by −22.94% when squeezed and by +23.60% when stretched, so d ln m/d ln V is 11.64. The net moment changes by −0.015 and +0.018 μB per formula unit.", "The remaining notes are on the crystal's structure and ground state.", "DFT often gives a metal weak moments that the real one lacks, so this one's may not be real."]}, "run_times": {"this_property": ["r²SCAN relaxation in a fixed cell, 6 runs (12 atoms, 600 k-points, spin-polarised): from 32 s to 2.5 min (both of those: 3 steps) on 16 vCPUs, summing to 7.1 min."]}}